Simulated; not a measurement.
{"material": "amorphous Al₇₇Zr₂₃ oxide", "nominal_atomic_percent": {"Al": 29.45, "O": 61.76, "Zr": 8.8}, "how_its_cells_were_made": "The learned potential PET-MAD-S 1.6 cooled 6 melts of about 102 atoms (starting temperature 3500 to 3900 K) at 76 to 86 K/ps, with its pressure corrected to DFT's, to 45% of their starting temperature, and then to 300 K in a few ps. VASP, in r²SCAN+rVV10 without spin, then relaxed each glass's atoms and volume at 0 K. Springs kept the hot anions from pairing. So fast a quench leaves more disorder than a real glass has, and the composition may really crystallise or unmix.", "cell": "Number 2 of 6. One cell's values scatter about the glass's.", "atoms_in_the_cell": {"Al": 30, "O": 63, "Zr": 9}, "structure": {"method": "A learned potential's quench, last relaxed in r²SCAN+rVV10 by our DFT code.", "cubic_cell_side_angstrom": 10.347, "positions_angstrom": {"Al": [[2.7, 5.27, 7.93], [4.24, 2.69, 9.64], [8.53, 5.62, 0.28], [9.73, 8.92, 7.84], [6.23, 8.15, 0.42], [0.5, 4.16, 6.8], [4.33, 2.42, 3.32], [7.59, 0.78, 6.72], [1.36, 4.39, 10.17], [4.06, 5.59, 0.11], [2.57, 8.98, 7.31], [9.85, 7.58, 2.08], [3.59, 4.32, 5.1], [1.22, 2.25, 2.18], [4.61, 7.14, 8.3], [7.3, 8.03, 6.5], [9.08, 5.93, 7.91], [7.9, 0.25, 9.39], [7.04, 2.69, 1.17], [7.37, 2.07, 3.86], [0.15, 1.63, 5.11], [2.33, 7.98, 1.55], [0.66, 7.02, 9.39], [2.14, 1.98, 7.63], [6.47, 6.11, 2.42], [5.14, 2.12, 6.62], [6.18, 10.02, 4.24], [5.08, 10.21, 8.82], [3.92, 5.69, 2.8], [8.81, 0.63, 1.93]], "O": [[3.14, 6.93, 7.16], [2.85, 9.03, 2.89], [6.36, 3.43, 6.99], [9.18, 9.19, 2.27], [3.21, 3.87, 0.13], [0.84, 0.17, 4.36], [4.94, 7.23, 10.05], [6.49, 1.27, 5.31], [9.36, 7.49, 8.76], [5.14, 5.18, 5.44], [5.95, 2.96, 10.01], [4.04, 8.95, 8.27], [8.06, 3.94, 0.48], [7.71, 1.05, 0.6], [6.02, 2.62, 2.69], [2.98, 6.39, 1.52], [5.22, 5.24, 1.52], [1.51, 3.81, 8.42], [0.02, 5.02, 4.88], [2.88, 1.63, 2.42], [10.14, 5.43, 9.78], [0.19, 7.62, 3.72], [9.06, 0.75, 5.63], [4.8, 9.25, 5.11], [7.66, 0.36, 3.35], [9.46, 5.89, 1.89], [3.62, 4.04, 3.34], [1.73, 1.25, 9.18], [5.81, 0.72, 7.52], [7.37, 6.95, 1.09], [0.76, 3.73, 1.38], [4.73, 0.6, 3.48], [0.24, 0.91, 1.44], [9.53, 9.99, 9.32], [8.09, 1.61, 8.25], [7.52, 5.31, 3.58], [4.42, 0.92, 10.12], [0.51, 6.01, 7.27], [6.54, 9.42, 9.55], [2.56, 0.37, 6.68], [5.65, 9.13, 1.76], [7.38, 8.74, 4.88], [0.69, 7.87, 0.77], [8.13, 6.47, 6.42], [2.76, 9.28, 0.43], [8.23, 3.29, 4.82], [8.0, 9.43, 7.36], [3.86, 2.49, 7.89], [2.16, 6.06, 9.52], [5.74, 7.42, 6.94], [2.33, 4.6, 6.27], [5.21, 6.87, 3.43], [4.38, 5.31, 8.62], [2.45, 8.47, 5.53], [4.08, 2.51, 5.19], [9.05, 4.19, 7.32], [1.2, 8.69, 8.44], [8.52, 2.46, 2.47], [2.87, 6.17, 4.33], [10.13, 8.42, 6.14], [0.47, 2.66, 3.73], [0.83, 2.42, 6.47], [7.65, 5.58, 8.99]], "Zr": [[4.38, 7.29, 5.29], [4.11, 10.29, 1.58], [1.0, 10.19, 10.18], [2.92, 10.22, 4.6], [1.08, 6.72, 5.38], [7.47, 3.57, 8.72], [7.19, 4.82, 5.62], [9.4, 9.32, 4.44], [9.5, 4.25, 3.17]]}}, "density": {"method": "The volume that VASP's r²SCAN+rVV10 gave after the learned potential's quench.", "known_error": "It was 4% from the measured density (root mean square) in 45 oxide glasses and dense films.", "g_per_cm3": 3.95}, "thermal_conductivity": {"method": "Calculated by the harmonic theory of Allen and Feldman, in r²SCAN+rVV10 without spin, by our plane-wave PAW DFT code. That relaxed the cell's atoms again at its volume, to 0.003 eV/Å, and found its force constants by perturbation theory, at 500 eV and Γ. They were interpolated to 4×4×4 wavevectors, with the long-ranged forces of the Born charges. A mode's diffusivity sums its couplings to the others by the heat flux, and we gave that sum's delta function a Gaussian's standard deviation of 1.4 meV, which is four spacings of the lower half of the modes. The modes have Bose–Einstein statistics, and the structure is frozen at every temperature. Anharmonicity, the long free paths of sound waves, any electrons' heat and a film's interfaces are left out.", "known_error": "It usually reads low, and it failed its check on films. For about 55 bulk oxide glasses at room temperature, it gave a median 0.8 of the measured value, and 0.65 to 1.1 for eight in ten. About a quarter of those were measured as diffusivities, which we multiplied by our own heat capacities. For 19 oxide and nitride films the median was 0.8 too, but that range was 0.5 to 1.6, and it predicted the changes between one laboratory's films no better than assuming none. In–Zn and In–Ga–Zn oxides read 0.45 to 0.75, and no oxide of Hf or Zr could be checked. Other temperatures are nearly unchecked, and the cold values can be much lower still, as Si₃N₄'s was at 100 K.", "at_300_k_w_per_m_k": 1.28, "along_x_y_and_z_at_300_k_w_per_m_k": [1.22, 1.3, 1.32], "by_temperature_w_per_m_k": {"100 K": 0.483, "150 K": 0.765, "200 K": 0.99, "250 K": 1.16, "300 K": 1.28, "400 K": 1.44, "500 K": 1.53, "600 K": 1.59}}, "dielectric_response": {"method": "Perturbation theory in r²SCAN+rVV10 by our DFT code, on a shifted 2×2×2 mesh, with the ions' part from the harmonic modes at Γ. One soft mode can dominate that part in a cell.", "known_error": "These weren't themselves checked against measurements. In 356 oxide cells both constants were a median 2% above those of a method in VASP, whose static constant erred by about 25% against measured oxides. That one was 1.6 to 1.8 times too high for five of nine films with much La or Zr, and only 0.4 to 0.6 of the four highest measured constants, those of Nb₂O₅, SrTa₂O₆, LaLuO₃ and a bismuth borate.", "electronic_dielectric_constant": 3.38, "static_dielectric_constant": 11.9, "mean_born_charges_e": {"Al": 2.9, "O": -2.05, "Zr": 4.67}}, "run_times": ["r²SCAN+rVV10 relaxation, perturbation theory with a field and Allen–Feldman sums in our DFT code (102 atoms): 351 s on 16 vCPUs (AMD EPYC)."]}